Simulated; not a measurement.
{"guest": "N", "face": "NbSi₂(10-12)", "about": "N on the face and between the atoms under it. That bears on whether it gathers at the face of a growing film of NbSi2, or is buried in it. The face was cut from the crystal with a = 4.81, c = 6.61 Å, with Si outermost.", "coverage": "10 N atoms in the cell, or 9.8 on each nm². One goes under the face while the others stay on their sites.", "method": "Plane-wave PAW DFT in VASP 6.6.1, with its usual datasets at 450 eV. rev-vdW-DF2 made the structures, from the proposals of the learned potential PET-MAD. RPBE, BEEF-vdW and r²SCAN+rVV10 are single points on those, with all lengths scaled to each one's own lattice. The face is an ideal one, in a small cell with no other defect, and energies are electronic unless they say otherwise. The slab is Nb24Si52, 10.2 Å thick with its lowest 24 atoms held, in a cell of 1.02 nm² by 23.9 Å. Its k-mesh is 2×2 shifted for structures and 4×3 shifted for energies, which are extrapolated from a Gaussian smearing of 0.2 eV, and have a dipole correction. The slab's runs have no spin, and each state was tested for a magnet from one start in rev-vdW-DF2. As the clean slab relaxed, an atom moved by 0.39 Å from the ideal cut. Against rev-vdW-DF2's, lengths are +0.5% in RPBE, +0.0% in BEEF-vdW, -0.4% in r²SCAN+rVV10. A depth is measured from the surface that a ball of radius 4 Å traces as it rolls over the film's nuclei. An atom is on the face where that is negative, shallow down to 2.15 Å, and deep from there to 4.3 Å.", "search": "PET-MAD relaxed 64 layers on the lone atom's sites, and DFT 4 of them. The layer is the lowest whose atoms all stay apart and on the face. It was then lowered by 4 moves of a single atom each to a better site on the face. The atom that goes under is PET-MAD's most weakly bound, among those whose removal moves no other by over 0.9 Å, if there are any. PET-MAD relaxed 480 starts of that atom, on the face and under it, and found 150 minima that leave the other atoms on their sites. DFT relaxed the lowest few of each zone. A zone's state is the lowest that ended there. Any structure in which whole planes of the film had slid was set aside, even if lower, since these values are for the unfaulted film. PET-MAD then tried 96 bands between near minima, and 48 pushes of the atom. A top is the highest saddle that DFT converged on the lowest route that was found between two states, and was followed down on both sides. A route may begin at any site on the face whose depth is less than −0.8 Å, since moves along the face are taken to be easier. A lower state or route may exist, and a hop this near the face needn't have the bulk's barrier. Last, as a test, each buried state with a film atom over 0.6 Å off its clean site was shaken at random, by about 0.08 Å an atom, and relaxed again. One such shake can miss an unstable state.", "known_errors": ["Our check against measurements, mostly quoted ones, had only lone atoms in pure metals, with no halogen and only two on a lattice site. It added the interstitials' zero-point energies. For the deepest H's energy against the enthalpy of solution in the bulk, in 14 cases (H), rev-vdW-DF2 was off by a mean 0.11 eV (24% of their mean size), and by 21% in the changes between them, which met our mark. The first figure is 42% in RPBE, 52% in BEEF-vdW and 23% in r²SCAN+rVV10. For the face's state against the deepest, beside the enthalpy of segregation, in 15 cases (C, S, Si and H), rev-vdW-DF2 was off by a mean 0.29 eV (23% of their mean size), and by 56% in the changes between them, which missed our mark. The first figure is 25% in RPBE, 25% in BEEF-vdW and 30% in r²SCAN+rVV10. Those on a lattice site were off by 0.70 eV (50%) and 0.75 eV (79%), against measurements that we had marked beforehand as weak.", "For the barriers against measured ones, most of which are of diffusion in the bulk and were set beside the inner hop's, in 15 cases (C, H, N and O), rev-vdW-DF2 was off by a mean 0.24 eV (18% of their mean size), and by 34% in the changes between them, which missed our mark. The first figure is 17% in RPBE, 19% in BEEF-vdW and 19% in r²SCAN+rVV10.", "In random samples, the differences between a case's states and tops moved by a mean 0.01 eV (1% of their mean size) and at most 0.10 eV, in 174 cases, with two more k-points each way in rev-vdW-DF2. Lone atoms' formation energies then moved by a mean 0.01 eV (1% of their mean size) and at most 0.14 eV, in 171 cases. The Bader charges' grid wasn't tested.", "Our DFT code, a second code with its own datasets, differed on the energies between states and tops by a mean 0.02 eV (1% of their mean size) and at most 0.14 eV, in 122 cases, and in r²SCAN+rVV10 by a mean 0.02 eV (1% of their mean size) and at most 0.15 eV, in 122 cases. It didn't repeat the formation energies.", "On lattice sites, a larger slab moved those differences in rev-vdW-DF2 by a mean 0.11 eV (13% of their mean size) and at most 0.53 eV, in 18 cases, and the formation energies by a mean 0.09 eV (5% of their mean size) and at most 0.59 eV, in 20 cases.", "Between the atoms, a larger slab moved those differences in rev-vdW-DF2 by a mean 0.08 eV (4% of their mean size) and at most 0.37 eV, in 9 cases, and the formation energies by a mean 0.05 eV (4% of their mean size) and at most 0.20 eV, in 9 cases.", "With three times the starts, on the same potential, 1 of 119 states and 1 of 15 tops were new or over 0.05 eV lower."], "states": {"on the face": {"mean_formation_energy_eV": {"from": "NH3 less 3/2 H2, in the gas", "rev-vdW-DF2": 0.01, "RPBE": 0.42, "BEEF-vdW": 0.13, "r²SCAN+rVV10": 0.06, "range": "0.41 eV, 265% of their mean size", "signs": "too near zero to tell"}, "in_rev-vdW-DF2": {"depth_Å": -0.9, "height_over_the_clean_face's_outermost_atoms_Å": 1.13, "nearest_neighbours_Å": {"Si": [1.72, 1.72], "Nb": [2.24]}, "nearest_other_guest_Å": 2.8, "bader_charge_e": -2.02, "largest_move_of_a_film_atom_Å": 1.32, "strain_energy_of_the_film_without_its_guests_on_the_structures_mesh_eV": 6.25, "wavenumbers_cm-1": "354 444 842", "it_and_its_neighbours_Å": "N 0.00 0.00 1.13; Si 1.46 -0.69 0.55; Si -1.71 -0.11 0.91; Nb -0.15 1.11 -0.81; N -1.31 4.79 0.18; N -2.62 -1.48 1.13; N 1.99 -2.32 0.75; N 4.68 -3.22 -0.10; N -0.46 -3.31 -0.11; N 1.24 5.20 0.26; N 3.11 -0.13 0.24; N -4.14 4.69 0.37; N -2.26 1.32 0.15"}}, "shallow": {"energy_over_that_on_the_face_eV": {"rev-vdW-DF2": -0.43, "RPBE": -0.14, "BEEF-vdW": -0.11, "r²SCAN+rVV10": -0.17, "range": "0.32 eV, 151% of their mean size", "signs": "agree"}, "in_rev-vdW-DF2": {"depth_Å": 0.36, "height_over_the_clean_face's_outermost_atoms_Å": -1.03, "nearest_neighbours_Å": {"Si": [1.76, 1.78], "Nb": [2.09, 2.19]}, "nearest_other_guest_Å": 2.51, "bader_charge_e": -1.96, "largest_move_of_a_film_atom_Å": 1.07, "strain_energy_of_the_film_without_its_guests_on_the_structures_mesh_eV": 6.64, "wavenumbers_cm-1": "456 667 746", "it_and_its_neighbours_Å": "N 0.00 0.00 -1.03; Si -0.66 -0.20 -2.65; Si -1.20 0.05 0.28; Nb 0.93 1.86 -0.77; Nb 1.90 -1.03 -1.34; N -3.91 -2.15 0.27; N 4.53 2.52 0.95; N -0.51 1.51 0.91; N 2.21 0.54 0.10; N -2.79 0.44 -0.20; N -1.38 -1.80 0.24; N 0.79 3.61 0.37; N 2.87 -2.17 0.29; N 3.82 5.26 0.09"}}, "deep": {"energy_over_that_on_the_face_eV": {"rev-vdW-DF2": 0.82, "RPBE": 1.13, "BEEF-vdW": 1.14, "r²SCAN+rVV10": 1.11, "range": "0.32 eV, 30% of their mean size", "signs": "agree"}, "in_rev-vdW-DF2": {"depth_Å": 2.31, "height_over_the_clean_face's_outermost_atoms_Å": -2.54, "nearest_neighbours_Å": {"Si": [1.73, 1.73], "Nb": [2.12, 2.34]}, "nearest_other_guest_Å": 3.18, "bader_charge_e": -2.1, "largest_move_of_a_film_atom_Å": 1.14, "strain_energy_of_the_film_without_its_guests_on_the_structures_mesh_eV": 6.55, "wavenumbers_cm-1": "416 501 841", "it_and_its_neighbours_Å": "N 0.00 0.00 -2.54; Si -1.62 -0.42 -2.12; Si 1.35 1.08 -2.71; Nb -0.06 -1.28 -4.22; Nb 1.14 -1.50 -1.14; N 1.24 -5.26 0.22; N -0.12 -0.83 0.74; N 4.60 -1.88 0.82; N -2.45 -2.90 0.00; N 2.13 -2.73 -0.11; N 3.76 -4.94 0.26; N -3.70 0.21 0.40; N -1.59 5.12 0.44; N -0.75 1.82 -0.04"}}}, "barriers": {"rates": "By transition-state theory for one atom, at kT/h over the highest in free energy of the top and the two states, with no tunnelling or count of equivalent paths. Only that atom vibrates, harmonically and as in rev-vdW-DF2, with modes under 50 cm⁻¹ raised to that. At a top it has the two modes across its own motion.", "°C": [200, 300, 400], "from the face to the shallow state": "Unknown, which doesn't show that it's high. The search hadn't ended after 170 DFT calculations.", "from the shallow state to the deep state": {"route": "PET-MAD's route has 9 saddles, of which DFT tried the highest 4.", "inward": {"barrier_eV": {"rev-vdW-DF2": 1.93, "RPBE": 1.87, "BEEF-vdW": 1.85, "r²SCAN+rVV10": 2.01, "range": "0.16 eV, 8% of their mean size"}, "rev-vdW-DF2_zero_point_change_to_the_top_eV": -0.05, "rev-vdW-DF2_prefactor_at_300_°C_per_s": "1.0e+13", "log10_rate_constant_per_s": {"rev-vdW-DF2": [-7.1, -3.5, -1.0], "RPBE": [-6.4, -3.0, -0.6], "BEEF-vdW": [-6.3, -2.9, -0.5], "r²SCAN+rVV10": [-7.9, -4.2, -1.6], "range": [1.6, 1.3, 1.1]}}, "outward": {"no_single_barrier_or_rate": "In rev-vdW-DF2 on the structures' mesh, the route passes a minimum 0.16 eV under this state, at a depth of 1.6 Å, from which it has to climb 0.85 eV. That minimum would hold the atom, and the top's height wouldn't give the time that this way takes.", "top_over_this_state_eV": {"rev-vdW-DF2": 0.68, "RPBE": 0.6, "BEEF-vdW": 0.6, "r²SCAN+rVV10": 0.73, "range": "0.13 eV, 20% of their mean size"}}, "top_in_rev-vdW-DF2": {"depth_Å": 1.31, "height_over_the_clean_face's_outermost_atoms_Å": -1.62, "nearest_neighbours_Å": {"Si": [1.75, 1.94], "Nb": [2.07]}, "nearest_other_guest_Å": 2.64, "bader_charge_e": -1.93, "largest_move_of_a_film_atom_Å": 1.1, "strain_energy_of_the_film_without_its_guests_on_the_structures_mesh_eV": 6.71, "wavenumbers_cm-1": "470 649", "it_and_its_neighbours_Å": "N 0.00 0.00 -1.62; Si 0.76 -1.27 -2.57; Si -0.83 1.71 -2.02; Nb 1.72 0.78 -0.76; N -3.02 -3.18 0.26; N -4.35 1.47 1.03; N 0.25 0.47 0.96; N 2.99 -0.52 0.02; N -2.29 -0.59 -0.04; N -0.51 -2.55 0.18; N 1.65 2.51 0.42; N 3.77 -3.25 0.36; N 4.65 4.18 0.05"}, "minima_on_its_two_sides_in_rev-vdW-DF2": {"outer": {"is": "shallow", "depth_Å": 0.36, "eV_against_the_top_on_the_structures_mesh": -1.93}, "inner": {"is": "shallow", "depth_Å": 1.65, "eV_against_the_top_on_the_structures_mesh": -0.85}}}}, "doubts": ["Some of these results are doubtful; see the notes after them."], "notes_on_the_results": {"doubts": ["The layer has rebuilt the face, with one of the film's atoms 1.3 Å off its clean site. The film's sites are counted from that form, and other such forms may be lower.", "The top before the deep state has a minimum on its inner side that lies 0.16 eV under that side's state, so the barrier from there is that much higher."]}, "run_times": ["rev-vdW-DF2 single points on a crystal at several volumes in VASP (9 atoms): 774 s on 16 vCPUs (AMD EPYC).", "RPBE single points on a crystal at several volumes in VASP (9 atoms): 153 s on 16 vCPUs (AMD EPYC).", "BEEF-vdW single points on a crystal at several volumes in VASP (9 atoms): 795 s on 16 vCPUs (AMD EPYC).", "r²SCAN+rVV10 single points on a crystal at several volumes in VASP (9 atoms): 637 s on 16 vCPUs (AMD EPYC).", "a search with the learned potential PET-MAD, 16 runs (76 to 86 atoms): 30 to 5,809 s each on 16 vCPUs (AMD EPYC, Intel Xeon).", "rev-vdW-DF2 relaxation of a slab in VASP, with the learned potential PET-MAD choosing the steps, 37 runs (76 to 86 atoms): 622 to 2,851 s each on 16 vCPUs (AMD EPYC, Intel Xeon).", "rev-vdW-DF2 single point on a slab in VASP, with Bader's charges by critic2, 8 runs (76 to 86 atoms): 550 to 1,162 s each on 16 vCPUs (AMD EPYC, Intel Xeon).", "RPBE, BEEF-vdW and r²SCAN+rVV10 single points on a slab in VASP, 5 runs (76 to 86 atoms): 3,081 to 5,394 s each on 16 vCPUs (AMD EPYC, Intel Xeon).", "rev-vdW-DF2 test for spin in VASP (76 atoms): 903 s on 16 vCPUs (AMD EPYC).", "rev-vdW-DF2 test for spin, force constants of a guest, and single point without it in VASP, 4 runs (86 atoms): 1,471 to 2,904 s each on 16 vCPUs (AMD EPYC, Intel Xeon).", "rev-vdW-DF2 search for a saddle in VASP, with the learned potential PET-MAD choosing the steps, 5 runs (86 atoms): 1,249 to 3,287 s each on 16 vCPUs (AMD EPYC, Intel Xeon).", "rev-vdW-DF2 relaxations from a saddle's two sides in VASP, with the learned potential PET-MAD choosing the steps, 2 runs (86 atoms): 3,130 to 4,333 s each on 16 vCPUs (AMD EPYC).", "rev-vdW-DF2 band between two minima in VASP, with the learned potential PET-MAD choosing the steps (86 atoms): 26,466 s on 32 vCPUs (Intel Xeon).", "rev-vdW-DF2 relaxation of a molecule, and its single points in four functionals, in VASP, 2 runs (2 to 4 atoms): 132 to 197 s each on 16 vCPUs (AMD EPYC, Intel Xeon)."]}